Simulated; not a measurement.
{"material": "amorphous SiO₂/largely crystalline HfO₂ with an oxide layer of 50% Ba and 50% P", "family": "dipole layers between amorphous silica and largely crystalline hafnia", "design": {"dopant": "P", "codopant": "Ba", "share": 50}, "added_cations_1e14_per_cm2": {"Ba": 3.63, "P": 3.63}, "method": "Learned potentials made this structure. NEP89 quenched the two films, and PET-MAD relaxed them, and then, with every mass set to 25 u, melted the middle of the stack at 5000 K, held it at 3200 K for 4.5 ps, cooled it to 1400 K in 9 ps and then to 100 K, and relaxed it. r²SCAN at 500 eV (PAW, Γ point, dipole correction) then relaxed it for up to 12 steps, towards 0.12 eV/Å. Atoms tagged 0 stayed where the potentials put them, and those tagged 2 moved as one body. The undoped stacks' and crystalline oxides' values were calculated beforehand in the DFT code, with the same PAW files. A threshold shift is the vacuum step of a blank, which is the same stack with a layer of HfO₂, less this stack's. In trials with P alone, no chain of bonds joined the silica to the hafnia in 3 of 16 cells. The shift of such a cell is that of two separate faces with the oxide between them, and not of a bonded gate stack.", "check_against_measurements": "This method missed its check: for six elements, differences between mean shifts were 0.32 V off, where 0.25 was allowed and predicting no change gives 0.44. That supports a large change's direction, and not its size. The other quantities are unchecked. No measured shift was compared for Ba. No measured shift was compared for P.", "limits": "There is no silicon channel, gate metal or fixed charge, and the layer was put at the interface by hand. The potentials have no explicit long-range electrostatics. PET-MAD's energies favour large dipoles more than r²SCAN's do, so it probably exaggerates differences between layers. The slab's free faces can set its gap. The melt's height is fixed by an assumed volume for each oxide, which the added thickness mostly repeats.", "note": "This is one small glass. Its step scatters from glass to glass by 0.6 to 1.2 V, depending on the layer, so only the mean of many is a prediction. A state's shares are as the DFT code divides it among the atoms, and another division would give other shares.", "zero_of_the_shifts": "The blank only adds HfO₂ to HfO₂, which should shift nothing, yet its vacuum step lies 0.26 ± 0.05 V from that of the stack with no layer, for an unknown cause. So the zero of these shifts is unsure by about that much, and those from the blank were mostly more negative than the measured ones.", "threshold_shift_of_all_cells_V": {"mean": -0.84, "standard_error": 0.082, "cells": 128, "mean_from_the_stack_with_no_layer": -0.575}, "r2SCAN": {"vacuum_step_hafnia_less_silica_eV": -0.848, "slab_gap_eV": 4.161, "highest_filled_state_shares": {"O": 0.95, "Si": 0.04, "Hf": 0.0, "Ba": 0.01, "P": 0.0}, "lowest_empty_state_shares": {"O": 0.4, "Si": 0.0, "Hf": 0.6, "Ba": 0.0, "P": 0.0}, "threshold_shift_V": -0.103, "largest_force_left_eV_per_angstrom": 0.23, "dopants": {"Ba": {"effective_coordination_number": 6.19, "oxygen_bond_angstrom": 2.787, "share_of_its_oxygens_on_Si": 0.23, "share_of_its_oxygens_on_Hf": 0.55}, "P": {"effective_coordination_number": 3.92, "oxygen_bond_angstrom": 1.541, "share_of_its_oxygens_on_Si": 0.0, "share_of_its_oxygens_on_Hf": 0.69}}, "Si_O_Si_bridges": 47, "oxygens_on_one_Si": 2, "O_O_bonds": 0}, "structure_from_the_learned_potentials": {"cell_angstrom": [10.5, 10.5, 30.0], "elements": "O O O O Si O O Si O O O Si O O Si O O Si O O O O O O O O O O Si O Si O Si O O Si O Si O O O O Si O Si O O Si O O Si Si Si O O Si O O O O O Si Si O Si Si O Si Si Si O O O O O O O O O O Hf Hf Hf Hf Hf O Hf O O Hf Hf O O O O O O O O Hf O O O Hf Hf O Hf O O Hf Hf O Hf O O Hf O O O O O O Hf O O Hf Hf Hf O O Hf Hf Hf O Hf O O O O O O O O O Ba O P Ba O O O O Ba P O O O O O O O O P P Ba O", "tags": "0100001010110000100011001011011001110111011010101010100011111110001101102121212122212111221212222211221212211112222121111221121121112222111112211111111111111111111111", "positions_angstrom": [[1.927, 1.31, 7.636], [8.422, 8.447, 12.225], [3.949, 4.829, 5.865], [0.362, 1.265, 5.515], [1.901, 1.433, 6.003], [4.692, 8.739, 5.381], [6.943, 6.245, 12.32], [2.369, 4.428, 5.995], [3.04, 3.032, 11.135], [0.579, 6.617, 7.439], [9.626, 6.127, 11.898], [5.705, 5.439, 11.62], [9.398, 4.539, 7.216], [5.057, 4.369, 8.066], [8.849, 8.543, 6.06], [2.846, 0.21, 5.489], [0.96, 9.36, 11.973], [0.757, 1.27, 8.752], [10.086, 7.746, 5.339], [2.122, 8.178, 5.86], [1.116, 1.539, 12.336], [8.807, 3.688, 11.494], [7.41, 8.107, 5.428], [7.438, 3.297, 8.441], [5.426, 2.655, 10.043], [5.612, 6.641, 6.674], [4.887, 7.881, 9.474], [2.478, 8.041, 10.407], [5.364, 5.053, 6.635], [0.815, 4.119, 11.838], [4.59, 2.76, 11.422], [6.166, 9.104, 7.499], [8.04, 3.655, 6.964], [5.224, 4.008, 12.295], [10.431, 5.071, 9.544], [8.945, 8.246, 9.22], [9.86, 1.13, 7.948], [0.247, 0.158, 12.63], [4.639, 1.26, 12.052], [0.823, 2.445, 9.833], [2.357, 2.89, 5.441], [8.289, 9.621, 9.807], [8.252, 6.922, 11.604], [6.804, 4.389, 6.154], [1.477, 2.75, 11.292], [1.598, 4.3, 7.45], [4.467, 9.088, 11.797], [5.981, 8.136, 6.191], [6.765, 10.441, 11.807], [1.528, 5.65, 5.24], [5.234, 10.437, 11.304], [9.491, 1.085, 6.361], [6.102, 3.831, 9.174], [8.904, 10.156, 5.909], [3.611, 9.394, 7.687], [0.962, 7.053, 5.921], [7.044, 6.893, 16.337], [10.46, 8.14, 9.777], [8.106, 7.075, 9.984], [1.168, 10.403, 9.589], [6.285, 5.089, 10.162], [8.203, 9.879, 11.405], [4.022, 7.824, 10.849], [8.875, 8.168, 7.635], [4.966, 9.235, 8.578], [0.256, 5.11, 7.954], [4.395, 6.423, 11.57], [9.944, 4.696, 11.086], [3.306, 9.262, 6.087], [1.17, 8.999, 10.395], [5.13, 10.437, 9.669], [8.444, 2.309, 6.141], [2.582, 6.642, 24.698], [2.564, 0.318, 21.114], [2.577, 1.393, 24.701], [4.438, 8.294, 19.087], [6.079, 9.082, 24.756], [4.283, 3.064, 18.947], [4.326, 1.433, 22.746], [6.04, 8.054, 20.993], [9.58, 5.271, 23.226], [4.33, 2.686, 24.331], [0.831, 7.935, 24.328], [9.48, 3.302, 17.948], [7.828, 7.935, 24.328], [0.621, 3.541, 19.122], [0.976, 6.92, 20.563], [9.526, 0.211, 20.999], [7.829, 1.435, 22.746], [0.83, 2.685, 24.329], [0.608, 1.916, 20.586], [2.58, 9.083, 24.76], [1.255, 5.949, 15.739], [0.831, 4.156, 22.94], [0.826, 1.434, 22.744], [2.58, 3.834, 24.758], [9.578, 6.639, 24.698], [7.827, 6.685, 22.744], [4.311, 5.583, 19.13], [2.737, 9.523, 19.573], [6.078, 6.642, 24.698], [9.58, 3.831, 24.752], [2.69, 8.059, 20.965], [2.582, 0.021, 23.231], [9.568, 9.909, 19.033], [6.079, 1.393, 24.701], [6.079, 5.272, 23.227], [2.018, 0.939, 16.182], [9.577, 6.182, 20.87], [7.719, 6.886, 20.614], [4.235, 1.743, 20.624], [7.829, 9.408, 22.94], [6.08, 0.022, 23.231], [9.58, 9.079, 24.752], [6.08, 3.833, 24.755], [7.953, 1.886, 20.629], [4.327, 6.683, 22.741], [8.214, 9.915, 17.098], [8.048, 8.649, 19.547], [4.387, 0.279, 19.247], [6.126, 5.498, 21.047], [4.329, 4.156, 22.941], [4.329, 7.934, 24.328], [9.55, 2.88, 21.262], [2.48, 2.832, 20.728], [7.83, 2.686, 24.329], [6.051, 9.548, 19.61], [5.936, 4.237, 19.358], [4.33, 9.406, 22.942], [2.581, 5.497, 21.111], [2.522, 4.351, 19.289], [4.335, 6.889, 20.665], [9.581, 0.021, 23.229], [0.833, 9.408, 22.942], [2.58, 5.271, 23.228], [7.829, 4.158, 22.939], [6.176, 0.265, 21.132], [7.854, 3.468, 19.186], [6.033, 2.778, 20.81], [0.583, 8.742, 19.651], [1.584, 0.635, 18.698], [9.58, 1.389, 24.701], [0.828, 6.682, 22.744], [1.609, 6.175, 18.877], [9.449, 8.38, 15.285], [2.16, 3.752, 14.742], [1.52, 4.457, 15.918], [9.63, 2.856, 13.889], [2.542, 9.286, 17.437], [9.645, 1.49, 18.993], [8.322, 1.961, 16.758], [2.545, 4.289, 17.132], [4.138, 2.397, 16.122], [1.573, 10.496, 17.239], [6.123, 0.76, 16.497], [0.213, 3.662, 16.294], [0.156, 9.894, 17.127], [9.336, 0.443, 11.812], [7.208, 0.742, 18.796], [7.159, 6.093, 18.774], [6.101, 4.634, 17.174], [8.613, 5.022, 17.039], [7.448, 0.749, 17.194], [7.246, 5.7, 17.221], [3.534, 6.856, 16.94], [10.334, 0.013, 14.144]]}, "structure_after_r2SCAN": {"cell_angstrom": [10.5, 10.5, 30.0], "elements": "O O O O Si O O Si O O O Si O O Si O O Si O O O O O O O O O O Si O Si O Si O O Si O Si O O O O Si O Si O O Si O O Si Si Si O O Si O O O O O Si Si O Si Si O Si Si Si O O O O O O O O O O Hf Hf Hf Hf Hf O Hf O O Hf Hf O O O O O O O O Hf O O O Hf Hf O Hf O O Hf Hf O Hf O O Hf O O O O O O Hf O O Hf Hf Hf O O Hf Hf Hf O Hf O O O O O O O O O Ba O P Ba O O O O Ba P O O O O O O O O P P Ba O", "tags": "0100001010110000100011001011011001110111011010101010100011111110001101102121212122212111221212222211221212211112222121111221121121112222111112211111111111111111111111", "positions_angstrom": [[1.927, 1.31, 7.636], [8.325, 8.548, 12.186], [3.949, 4.829, 5.865], [0.362, 1.265, 5.515], [1.901, 1.433, 6.003], [4.692, 8.739, 5.381], [6.898, 6.305, 12.31], [2.369, 4.428, 5.995], [3.019, 3.168, 11.144], [0.579, 6.617, 7.439], [9.574, 6.204, 11.88], [5.684, 5.473, 11.602], [9.398, 4.539, 7.216], [5.057, 4.369, 8.066], [8.849, 8.543, 6.06], [2.846, 0.21, 5.489], [0.95, 9.5, 12.025], [0.757, 1.27, 8.752], [10.086, 7.746, 5.339], [2.122, 8.178, 5.86], [1.115, 1.667, 12.268], [8.763, 3.783, 11.4], [7.41, 8.107, 5.428], [7.438, 3.297, 8.441], [5.396, 2.681, 10.033], [5.612, 6.641, 6.674], [4.857, 7.894, 9.483], [2.453, 8.107, 10.475], [5.364, 5.053, 6.635], [0.778, 4.217, 11.762], [4.556, 2.803, 11.402], [6.166, 9.104, 7.499], [8.04, 3.655, 6.964], [5.21, 4.042, 12.289], [10.413, 5.164, 9.521], [8.921, 8.296, 9.222], [9.86, 1.13, 7.948], [0.212, 0.331, 12.61], [4.547, 1.289, 11.991], [0.833, 2.517, 9.755], [2.357, 2.89, 5.441], [8.228, 9.676, 9.75], [8.207, 7.006, 11.607], [6.804, 4.389, 6.154], [1.445, 2.858, 11.219], [1.598, 4.3, 7.45], [4.508, 9.106, 11.807], [5.981, 8.136, 6.191], [6.749, 10.576, 11.763], [1.528, 5.65, 5.24], [5.211, 10.481, 11.285], [9.491, 1.085, 6.361], [6.106, 3.842, 9.174], [8.904, 10.156, 5.909], [3.611, 9.394, 7.687], [0.962, 7.053, 5.921], [5.946, 8.608, 15.887], [10.419, 8.234, 9.835], [8.063, 7.137, 9.98], [1.182, 10.449, 9.619], [6.267, 5.112, 10.15], [8.171, 9.969, 11.342], [4.002, 7.858, 10.866], [8.875, 8.168, 7.635], [4.966, 9.235, 8.578], [0.256, 5.11, 7.954], [4.36, 6.441, 11.571], [9.905, 4.801, 11.044], [3.306, 9.262, 6.087], [1.145, 9.071, 10.468], [5.106, 10.451, 9.652], [8.444, 2.309, 6.141], [1.499, 8.471, 24.249], [1.482, 2.145, 20.659], [1.495, 3.222, 24.252], [3.353, 10.1, 18.628], [4.997, 10.911, 24.308], [3.217, 4.856, 18.504], [3.244, 3.261, 22.298], [4.948, 9.863, 20.549], [8.498, 7.1, 22.778], [3.248, 4.514, 23.882], [-0.252, 9.763, 23.879], [8.403, 5.059, 17.509], [6.746, 9.764, 23.879], [-0.462, 5.351, 18.675], [-0.108, 8.738, 20.103], [8.44, 2.023, 20.562], [6.746, 3.264, 22.297], [-0.252, 4.513, 23.88], [-0.451, 3.742, 20.155], [1.498, 10.912, 24.311], [0.175, 7.574, 15.254], [-0.251, 5.985, 22.491], [-0.257, 3.263, 22.296], [1.498, 5.663, 24.309], [8.496, 8.468, 24.25], [6.745, 8.514, 22.295], [3.228, 7.385, 18.659], [1.666, 11.336, 19.124], [4.996, 8.47, 24.249], [8.498, 5.659, 24.303], [1.606, 9.878, 20.509], [1.5, 1.85, 22.783], [8.472, 11.716, 18.598], [4.997, 3.221, 24.252], [4.997, 7.1, 22.778], [0.986, 2.729, 15.738], [8.494, 8.002, 20.423], [6.636, 8.696, 20.179], [3.158, 3.55, 20.18], [6.747, 11.237, 22.492], [4.997, 1.85, 22.782], [8.498, 10.908, 24.303], [4.998, 5.662, 24.306], [6.886, 3.695, 20.197], [3.245, 8.511, 22.292], [7.164, 11.599, 16.683], [6.98, 10.434, 19.135], [3.324, 2.085, 18.805], [5.037, 7.315, 20.598], [3.247, 5.985, 22.492], [3.247, 9.762, 23.88], [8.476, 4.697, 20.819], [1.417, 4.666, 20.291], [6.748, 4.514, 23.88], [4.977, 11.347, 19.174], [4.861, 6.03, 18.935], [3.247, 11.235, 22.493], [1.488, 7.327, 20.644], [1.442, 6.162, 18.838], [3.249, 8.698, 20.202], [8.499, 1.85, 22.78], [-0.249, 11.236, 22.493], [1.498, 7.1, 22.779], [6.747, 5.986, 22.49], [5.094, 2.082, 20.68], [6.779, 5.245, 18.734], [4.958, 4.594, 20.382], [-0.505, 10.551, 19.175], [0.576, 2.493, 18.243], [8.498, 3.218, 24.252], [-0.254, 8.511, 22.295], [0.496, 7.992, 18.402], [8.685, 9.329, 15.356], [1.123, 5.325, 14.372], [0.47, 6.097, 15.492], [9.53, 3.312, 13.897], [1.418, 11.074, 17.006], [8.599, 3.292, 18.574], [7.313, 3.638, 16.316], [1.491, 6.043, 16.704], [3.206, 4.19, 15.782], [0.5, 12.312, 16.817], [5.09, 2.452, 16.07], [-0.832, 5.308, 15.879], [-0.945, 11.831, 16.69], [9.327, 0.502, 11.735], [6.187, 2.494, 18.356], [6.065, 7.874, 18.332], [5.086, 6.335, 16.744], [7.6, 6.869, 16.642], [6.422, 2.439, 16.748], [6.173, 7.447, 16.798], [2.452, 8.698, 16.428], [10.319, 0.316, 14.13]]}, "run_times": ["melt and quench of 2 cells with the learned potential PET-MAD, 64 runs (166 atoms): 2,567 to 7,205 s each on 4 vCPUs (AMD EPYC, Intel Xeon).", "r²SCAN relaxation, 128 runs (166 atoms): 124 to 1,775 s each on 16 vCPUs (AMD EPYC, Intel Xeon).", "HSE06 single point, 4 runs (166 atoms): 391 to 830 s each on 16 vCPUs (AMD EPYC)."]}